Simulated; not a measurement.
{"formula": "LaRh2Bi", "space_group": "R-3m", "property": "relaxed structure and formation energy", "method": {"name": "r²SCAN", "program": "dft", "known_error": "On compounds other than oxides and halides in our tests, it missed measured formation enthalpies by 0.06 eV per atom and volumes by 1.6% on average. Its competing phases and elements may have used any of our builds. Put on one zero, their energies agreed within 0.13 meV per atom in nine of ten, but about one magnetic run in fifty ended in another state."}, "notes": ["A learned potential took the relaxation's first steps, and DFT finished it. No distortion of lower symmetry was looked for, except any that an order of spins or orbitals brings, so the crystal may be unstable against one.", "The values with spin–orbit coupling rest on a further run, with no atom moved. All the others leave it out. In our tests on four compounds of Pb, formation energies lay 0.12 eV per atom below measured enthalpies on average without the coupling, and 0.03 below with it.", "The hull is built from a list of measured and predicted phases of these elements, in the same method. Most of those were relaxed by a learned potential and then loosely by DFT, which in a few left the potential's cell as it was.", "In our tests the cohesive energies of 22 transition metals missed by 0.4 eV per atom on average, and a compound carries its elements' errors in proportion.", "Without spin–orbit coupling, which lowers free atoms of Tl, Pb, Bi and Po, the cohesive energy is too high.", "The states at the Fermi level are averaged over about 0.1 eV.", "The formation energy is relative to double hcp La, fcc Rh and rhombohedral Bi."], "values": {"formation_energy_eV_per_atom": -0.57, "energy_above_hull_meV_per_atom": 111, "cohesive_energy_eV_per_atom": 4.84, "band_gap_eV": 0.0, "states_at_fermi_level_per_eV_per_atom": 0.7, "unenhanced_sommerfeld_coefficient_mJ_per_K2_per_mol_of_atoms": 1.65, "density_g_per_cm3": 10.25, "volume_Å3_per_atom": 22.42, "magnetic_order": "none", "formation_energy_with_spin_orbit_eV_per_atom": -0.534, "band_gap_with_spin_orbit_eV": 0.0, "states_at_fermi_level_with_spin_orbit_per_eV_per_atom": 0.74, "dimensions_of_bonding": 3, "is_polar": false, "nearest_neighbours_Å": {"Rh–Bi": 2.76, "La–Rh": 2.91}, "neighbours": {"La": "8 Rh (2 at 2.91 and 6 at 3.26 Å, the nearest two 180° apart) and 6 Bi at 3.59 Å", "Rh": "3 Bi at 2.76 Å, 4 La (1 at 2.91 and 3 at 3.26 Å) and 3 Rh at 2.91 Å", "Bi": "6 Rh at 2.76 Å and 6 La at 3.59 Å [distorted icosahedron]"}, "lowest_mixture_of_other_formulas": [{"formula": "La2Rh3Bi2", "space_group": "I2_13", "share_of_atoms": 0.875, "formation_energy_eV_per_atom": -0.778, "structure_is_from": "Alexandria"}, {"formula": "Rh", "share_of_atoms": 0.125}], "energy_above_that_mixture_meV_per_atom": 111}, "structure": {"cell": {"a": 4.68, "c": 14.179}, "sites": [["La", "3a", 0, 0, 0], ["Rh", "6c", 0, 0, 0.205], ["Bi", "3b", 0, 0, 0.5]], "relaxed_in": "r²SCAN", "before_relaxation": {"source": "a calculated one from the Alexandria database", "space_group": "R-3m", "cell": {"a": 4.72, "c": 13.924}, "sites": [["La", "3a", 0, 0, 0], ["Rh", "6c", 0, 0, 0.211], ["Bi", "3b", 0, 0, 0.5]]}}, "notes_on_the_results": {"notes": ["Another structure of this formula, one built by analogy with a form of PmRh₂Bi, in space group Fm-3m, lies 110 meV per atom above the crystal.", "No lower state came from starting with parallel or opposed spins."]}, "run_times": {"relaxation_and_ground_state": ["The learned potential PET-MAD, first guess at the structure, which DFT may not use (4 atoms): 15 s on 4 vCPUs (AMD EPYC).", "r²SCAN single point, 9 runs: from 6 s (4 atoms, 432 k-points, light settings) to 25 s (8 atoms, 256 k-points, spin-polarised, light settings) on 4 vCPUs (Intel Xeon), summing to 2.0 min.", "r²SCAN single point, 2 runs (8 atoms, spin-polarised, light settings): 12 s (216 k-points) and 12 s (256 k-points) on 16 vCPUs (Intel Xeon).", "r²SCAN relaxation (4 atoms, 448 k-points, 5 steps): 12 s on 4 vCPUs (Intel Xeon).", "r²SCAN relaxation (4 atoms, 14×14×14 k-mesh, 5 steps): 17 s on 16 vCPUs (Intel Xeon).", "r²SCAN single point with band energies (4 atoms, 675 k-points, bands at 264 k-points): 17 s on 4 vCPUs (Intel Xeon).", "r²SCAN single point with density of states (4 atoms, 1,600 k-points): 16 s on 4 vCPUs (Intel Xeon).", "r²SCAN+SOC single point with density of states (4 atoms, 1,600 k-points): 26 s on 16 vCPUs (Intel Xeon).", "Together these used 30 vCPU-minutes."]}}